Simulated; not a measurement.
{"formula": "La2NICl2", "space_group": "C2/m", "property": "orbital make-up of the electronic states", "method": {"name": "r²SCAN+rVV10, with Löwdin's projections of the states", "program": "our DFT code", "known_error": "In our tests on 61 crystals, our DFT code and VASP agreed within 0.05 eV on a centre and 1 point on a share nine times in ten, but another choice of orbitals often changes a share by 10 to 60% of itself, and typically moves a centre by 0.1 eV, or by 0.3 for an early metal's d and 0.7 for a metal's p."}, "notes": ["Our DFT code projects the states on free atoms' orbitals, made orthogonal by Löwdin's method, and our own script averages over energy, so counts and shares are approximate.", "A shell's centre is the mean energy of the middle 80% of its filled states, over all its element's atoms, and its marks are the means around their 10% and 90% points. Its count includes its share of the bonds, so a formally empty shell has one too.", "What a shell has below the lowest energy that is counted, as in the 2s bands of N, O and F, is left out, so its count can be short.", "Energies are from the valence-band top, and states are counted down to −12 eV. A shell may have gaps between its marks, so its centre is a mean and needn't be a level. Weight in a distant band can pull a mark far out, and the centre too.", "The shares of the highest filled and the lowest empty state are means over any states that are degenerate with them. Those within 0.3 eV can differ, since a flatter band nearby can outweigh that state.", "The rest of the states lies in shells that aren't named, such as most elements' outer s, or in no orbital, as between the atoms. Most metals' empty p shells aren't projected on, so their neighbours' counts and shares take in part of that weight.", "The d shell of La is wide enough to take in part of the neighbours' states, so its weight in the filled states can be too high.", "The f shell of La is empty in the free atom, so its count is mixed in from other states, and its weight in the filled states depends much on the projection.", "r²SCAN puts the empty f levels of La too low, so their share of the lowest empty states can be too high.", "These states are calculated without spin–orbit coupling, which would split I 5p.", "The remaining notes are on the crystal's structure and ground state.", "The gap of a halide in r²SCAN+rVV10 is typically 25 to 35% too narrow, by our tests."], "structure": {"cell": {"a": 16.007, "b": 4.159, "c": 11.221, "beta": 116.54}, "sites": [["La", "4i", 0.0941, 0, 0.4531], ["La", "4i", 0.3695, 0, 0.2206], ["N", "4i", 0.0717, 0, 0.6484], ["I", "4i", 0.1413, 0, 0.0205], ["Cl", "4i", 0.2728, 0, 0.3903], ["Cl", "4i", 0.4392, 0, 0.7402]], "relaxed_in": "r²SCAN+rVV10", "starting_structure": "a calculated one from the Open Quantum Materials Database"}, "values": {"filled_shells": {"La 5d": {"electrons_per_atom": 1.6, "centre_eV": -2.3, "lower_mark_eV": -7.7, "upper_mark_eV": -0.6}, "La 4f": {"electrons_per_atom": 0.2, "centre_eV": -1.27, "lower_mark_eV": -4.8, "upper_mark_eV": -0.3}, "N 2p": {"electrons_per_atom": 3.9, "centre_eV": -0.79, "lower_mark_eV": -1.7, "upper_mark_eV": -0.3}, "I 5p": {"electrons_per_atom": 5.3, "centre_eV": -1.43, "lower_mark_eV": -2.5, "upper_mark_eV": -0.5}, "Cl 3p": {"electrons_per_atom": 5.3, "centre_eV": -3.46, "lower_mark_eV": -4.3, "upper_mark_eV": -2.6}}, "shares_within_0.3_eV_of_the_valence_band_top_percent": {"N 2p": 70, "La 5d": 10, "La 4f": 8, "Cl 3p": 4, "I 5p": 4, "the rest": 4}, "shares_within_0.3_eV_of_the_conduction_band_bottom_percent": {"La 5d": 59, "La 4f": 15, "Cl 3p": 8, "N 2p": 4, "I 5p": 1, "the rest": 12}, "shares_of_the_highest_filled_state_percent": {"N 2p": 75, "La 4f": 9, "La 5d": 7, "Cl 3p": 4, "I 5p": 1, "the rest": 5}, "shares_of_the_lowest_empty_state_percent": {"La 5d": 59, "Cl 3p": 12, "La 4f": 12, "N 2p": 1, "the rest": 16}}, "ground_state": {"method": "r²SCAN+rVV10", "program": "our DFT code", "energy_above_hull_meV_per_atom": 55, "magnetic_order": "none"}, "run_times": {"this_property": ["Our DFT code, r²SCAN+rVV10 single point with density of states (12 atoms, 7×7×7 k-mesh, 14×14×14 k-mesh for the density of states): 2.9 min on 16 vCPUs (Intel Xeon)."]}}